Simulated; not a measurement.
{"formula": "Cs2CrBr2Cl2", "space_group": "Cmce", "property": "electric field gradients and quadrupole couplings", "method": {"name": "r²SCAN+U+rVV10 (U = 1 eV on Cr)", "program": "dft", "known_error": "In our tests on 74 crystals, none a known magnet or with a U, 83 quadrupole couplings lay typically 10% from the measured ones, but small ones can be far off, and in four salts with nearly degenerate d orbitals Fe's Mössbauer splittings were mostly 1.6 to 3 times too large."}, "notes": ["The gradients are for atoms at rest. Vzz is the tensor's principal value of largest size. A coupling is the size of eQVzz/h, for the isotope's tabulated quadrupole moment Q (Stone, IAEA, INDC(NDS)-0833, 2021).", "The gradients are those of the magnetic state, whose order, uneven filling of the orbitals or slight distortion can give a site a gradient or an asymmetry that the structure's symmetry forbids. Where it makes a site's atoms differ, the largest is given. An NQR line leaves out the hyperfine field of that order, which would split it.", "The remaining notes are on the crystal's structure and ground state.", "In our tests on five chlorides and bromides, the gap in r²SCAN with a U was up to 1.5 eV too narrow.", "r²SCAN+U+rVV10 can choose the wrong magnetic order, or give one to a crystal that really has none."], "caution": "The crystal's structure or ground state is in some doubt; see the notes after the results.", "structure": {"cell": {"a": 17.071, "b": 7.387, "c": 7.387}, "sites": [["Cs", "8d", 0.3631, 0, 0], ["Cr", "4a", 0, 0, 0], ["Br", "8d", 0.1519, 0, 0], ["Cl", "8f", 0, 0.2294, 0.2294]], "relaxed_in": "r²SCAN+U+rVV10 (U = 1 eV on Cr)", "starting_structure": "a calculated one, made by putting other elements into a structure from the Materials Project or the Crystallography Open Database and relaxing it with the learned potential PET-OMat"}, "values": {"sites": {"Cs": {"Vzz_1e21_V_per_m2": 1.14, "asymmetry": 0.02, "isotope": "133Cs", "quadrupole_coupling_size_MHz": 0.094, "highest_NQR_line_MHz": 0.02}, "Cr": {"Vzz_1e21_V_per_m2": -4.13, "asymmetry": 0.05, "isotope": "53Cr", "quadrupole_coupling_size_MHz": 15.0, "highest_NQR_line_MHz": 7.5}, "Br": {"Vzz_1e21_V_per_m2": 16.4, "asymmetry": 0.17, "isotope": "79Br", "quadrupole_coupling_size_MHz": 122, "highest_NQR_line_MHz": 61.4}, "Cl": {"Vzz_1e21_V_per_m2": 10.4, "asymmetry": 0.19, "Vzz_axis": "towards a neighbouring Cr", "isotope": "35Cl", "quadrupole_coupling_size_MHz": 20.5, "highest_NQR_line_MHz": 10.3}}}, "ground_state": {"method": "r²SCAN+U+rVV10", "program": "dft", "energy_above_hull_meV_per_atom": 0, "magnetic_order": "ferromagnetic", "kind_of_order_is_decided_in_this_method": false}, "notes_on_the_results": {"notes": ["By Löwdin's projections, Cl's p orbital along the axis of Vzz holds 1.76 electrons, and the two across it 1.87 each on average. These counts move charge from anions to cations, so they compare only between sites with like neighbours, and to about 0.03 electron. In our tests an imbalance of under 0.2 electron followed the gradient poorly.", "The remaining notes are on the crystal's structure and ground state.", "The magnetic order is undecided, since the lowest states are too close to rank with confidence.", "The gap depends on the order: in r²SCAN+U+rVV10 and on the same k-points, another state, with opposed spins and no net moment, has a gap that is 0.05 eV wider.", "The electrons with a U may settle in several states, and this is the lowest that a search found in this cell."]}, "run_times": {"this_property": ["r²SCAN+U+rVV10 single point with electric field gradients (14 atoms, 96 k-points, spin-polarised): 34 s on 16 vCPUs (Intel Xeon).", "r²SCAN+U+rVV10 single point (14 atoms, 96 k-points, spin-polarised): 18 s on 16 vCPUs (AMD EPYC).", "Together these used 14 vCPU-minutes."]}}